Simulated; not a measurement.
{"formula": "Mg2Ir2Ge3", "space_group": "C2/m", "property": "Bader charges", "method": {"name": "r²SCAN, with Bader's analysis of the density", "program": "our DFT code", "known_error": "In our tests on over 100 crystals, our DFT code's and VASP's mean charges of an element differed by 0.01 e in the median, and by about 0.3 e at most, in perchlorates, where our DFT code's match a calculation with all the electrons."}, "notes": ["A Bader charge is not an oxidation state: in a salt it's usually smaller, and in an alloy it also counts how the atoms share the space.", "Our own script averages the atoms' charges, and gives any maximum of the density on a bond between two like atoms of a non-metal or metalloid to those atoms.", "Electrons between the atoms, as in an electride, count as an atom's unless the density has a maximum there.", "The values leave out spin–orbit coupling."], "values": {"mean_charges_e": {"Mg": 1.61, "Ir": -1.75, "Ge": 0.09}, "mean_basin_volumes_Å3": {"Mg": 6.1, "Ir": 26.3, "Ge": 17.6}}, "structure": {"cell": {"a": 9.467, "b": 3.945, "c": 6.848, "beta": 113.05}, "sites": [["Mg", "4i", 0.3344, 0, 0.1878], ["Ir", "4i", 0.3708, 0, 0.7835], ["Ge", "2a", 0, 0, 0], ["Ge", "4i", 0.1254, 0, 0.4616]], "relaxed_in": "r²SCAN", "starting_structure": "a calculated one from the Alexandria database"}, "ground_state": {"method": "r²SCAN", "program": "our DFT code", "energy_above_hull_meV_per_atom": 59, "magnetic_order": "none"}, "run_times": {"this_property": ["Our DFT code, r²SCAN single point with Bader charges (7 atoms, 810 k-points): 13 s on 16 vCPUs (AMD EPYC)."]}}